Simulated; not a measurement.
{"formula": "CoSn2", "space_group": "Cmce", "property": "plasma frequency and Fermi velocity", "method": {"name": "r²SCAN", "program": "The DFT code and BoltzTraP2 26.3.1", "known_error": "In our tests on 28 metals, its plasma frequencies missed the measured ones by 13% in the median and were mostly too high, most of all in the magnets Fe and FeSn, at 1.7 and 2.6 times the measured."}, "notes": ["BoltzTraP2 interpolated the bands from 7800 irreducible k-points. The sums over the Fermi surface are at 300 K, without spin–orbit coupling. The plasma frequency is Drude's, unscreened. All electrons are taken to have one mean free path λ, which isn't calculated. Correlations that make electrons heavier are left out.", "These are the figures of the magnetic order that is given, and can change much with that order.", "The remaining notes are on the crystal's structure and ground state.", "r²SCAN puts the magnetic metals Cr, Fe and Co too low in energy beside many of their compounds, so one that has been made can seem unstable, most of all where that element is among its competing phases. r²SCAN puts grey tin, the reference for Sn, about 0.1 eV per atom too far below white tin, the metal (against the real difference in Mehl et al., arXiv:2010.07168). So a metal's formation energy can be about 0.1 eV too high for each Sn atom, as our fit to measured intermetallics also finds, with a wide scatter. That changes its energy above the hull only where elemental Sn is a competing phase."], "caution": "The crystal's structure or ground state is in some doubt; see the notes after the results.", "structure": {"cell": {"a": 11.828, "b": 6.179, "c": 6.183}, "sites": [["Co", "8d", 0.1155, 0, 0], ["Sn", "8e", 0.25, 0.2452, 0.25], ["Sn", "8f", 0, 0.1664, 0.6671]], "relaxed_in": "r²SCAN", "starting_structure": "a calculated one from the Open Quantum Materials Database"}, "values": {"plasma_frequency_eV": 2.18, "rms_fermi_velocity_1e5_m_per_s": 3.25, "resistivity_times_mean_free_path_1e-16_ohm_m2": 37.5, "lowest_plasma_frequency_eV": 1.22, "highest_plasma_frequency_eV": 2.78, "resistivity_times_mean_free_path_along_best_axis_1e-16_ohm_m2": 24.9, "resistivity_times_mean_free_path_along_worst_axis_1e-16_ohm_m2": 89.8}, "ground_state": {"method": "r²SCAN", "program": "dft", "energy_above_hull_meV_per_atom": 70, "magnetic_order": "antiferromagnetic", "kind_of_order_is_decided_in_this_method": false}, "notes_on_the_results": {"notes": ["The plasma frequency is 2.78 eV along c, 2.24 along b and 1.22 along a, with a root mean square of 2.18. On their own k-mesh, these sums have 0.32 states per eV and atom at the Fermi level.", "The resistivity times λ is 24.9 × 10⁻¹⁶ Ω m² along c, 35.0 along b and 89.8 along a, with a harmonic mean of 37.5.", "The remaining notes are on the crystal's structure and ground state.", "Another structure of this formula, one built by analogy with a form of IrSn₂, in space group Fm-3m, lies 13 meV per atom below the crystal.", "The magnetic order is undecided, since the lowest states are too close to rank with confidence. DFT often gives a metal weak moments that the real one lacks, so this one's may not be real."]}, "run_times": {"this_property": ["r²SCAN single point with band energies, 26 runs (12 atoms, 448 k-points, spin-polarised): from 46 s (bands at 70 k-points) to 2.8 min (bands at 650 k-points) on 16 vCPUs (AMD EPYC), summing to 52 min.", "BoltzTraP2, band interpolation and Boltzmann transport, 5 runs (12 atoms, 14 bands): from 6 s (70 irreducible k-points) to 59 s (2,784 irreducible k-points) on 4 vCPUs (AMD EPYC), summing to 96 s.", "BoltzTraP2, band interpolation and Boltzmann transport (12 atoms, 14 bands, 7,800 irreducible k-points): 4.0 min on 32 vCPUs (AMD EPYC).", "Together these used 16 vCPU-hours."]}}